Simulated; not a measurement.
{"formula": "SrAlSbO5", "space_group": "C2/c", "property": "effective masses", "method": {"name": "r²SCAN without spin–orbit coupling or phonons, as the bare bands' conductivity masses, averaged over each edge's carriers at 300 K", "program": "The DFT code and BoltzTraP2 26.3.1", "known_error": "In our tests against HSE06 with spin–orbit coupling, r²SCAN's mean masses were 8% off for the electrons of 12 semiconductors and 13% off for the holes of nine, which were mostly too light."}, "notes": ["A carrier's mass is the harmonic mean over directions.", "The distance to the next band is the least at one k-point, among the states within 0.1 eV of the edge.", "Coordinates of k are in the reciprocal axes of the conventional cell.", "The remaining notes are on the crystal's structure and ground state.", "The gap in r²SCAN is typically 20 to 30% too narrow, by our tests."], "structure": {"cell": {"a": 6.85, "b": 9.165, "c": 7.327, "beta": 114.54}, "sites": [["Sr", "4e", 0, 0.3355, 0.25], ["Al", "4e", 0, 0.689, 0.25], ["Sb", "4a", 0, 0, 0], ["O", "4e", 0, 0.0714, 0.25], ["O", "8f", 0.0965, 0.2003, 0.6068], ["O", "8f", 0.1968, 0.4342, 0.9094]], "relaxed_in": "r²SCAN", "starting_structure": "a calculated one from the Alexandria database"}, "values": {"electron_mass_mₑ": 0.44, "electron_masses_by_direction_mₑ": {"at 13° from c": 0.42, "along b": 0.45, "at 13° from the normal to the bc plane": 0.46}, "electron_density_of_states_mass_mₑ": 0.43, "effective_density_of_conduction_states_at_300_K_per_cm3": 7.2e+18, "conduction_bottom_at": "Γ", "distance_to_the_next_conduction_band_eV": 2.56, "hole_mass_mₑ": 2.8, "hole_masses_by_direction_mₑ": {"at 17° from a": 1.3, "at 17° from the normal to the ab plane": 4.0, "along b": 16}, "hole_density_of_states_mass_mₑ": 6.2, "effective_density_of_valence_states_at_300_K_per_cm3": 3.9e+20, "valence_top_at": "near k = (0.42, 0.03, −0.06)", "distance_to_the_next_valence_band_eV": 0.21}, "ground_state": {"method": "r²SCAN", "program": "dft", "energy_above_hull_meV_per_atom": 1, "magnetic_order": "none"}, "run_times": {"this_property": ["r²SCAN single point with band energies, 5 runs (16 atoms, 48 k-points): from 6 s (bands at 88 k-points) to 20 s (bands at 320 k-points) on 16 vCPUs (AMD EPYC), summing to 61 s.", "r²SCAN single point with band energies (16 atoms, 48 k-points, bands at 1 k-point): 9 s on 4 vCPUs (AMD EPYC).", "BoltzTraP2, band interpolation and Boltzmann transport (16 atoms, 4 bands, 455 irreducible k-points): 8 s on 4 vCPUs (AMD EPYC).", "Together these used 17 vCPU-minutes."]}}